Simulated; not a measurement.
{"material": "amorphous SiO₂/largely crystalline HfO₂ with an oxide layer of 75% Li and 25% Ga", "family": "dipole layers between amorphous silica and largely crystalline hafnia", "design": {"dopant": "Li", "codopant": "Ga", "share": 25}, "added_cations_1e14_per_cm2": {"Ga": 1.81, "Li": 5.44}, "method": "Learned potentials made this structure. NEP89 quenched the two films, and PET-MAD relaxed them, and then, with every mass set to 25 u, melted the middle of the stack at 5000 K, held it at 3200 K for 4.5 ps, cooled it to 1400 K in 9 ps and then to 100 K, and relaxed it. r²SCAN at 500 eV (PAW, Γ point, dipole correction) then relaxed it for up to 12 steps, towards 0.12 eV/Å. Atoms tagged 0 stayed where the potentials put them, and those tagged 2 moved as one body. The undoped stacks' and crystalline oxides' values were calculated beforehand in the DFT code, with the same PAW files. A threshold shift is the vacuum step of a blank, which is the same stack with a layer of HfO₂, less this stack's.", "check_against_measurements": "This method missed its check: for six elements, differences between mean shifts were 0.32 V off, where 0.25 was allowed and predicting no change gives 0.44. That supports a large change's direction, and not its size. The other quantities are unchecked. No measured shift was compared for Ga. No measured shift was compared for Li.", "limits": "There is no silicon channel, gate metal or fixed charge, and the layer was put at the interface by hand. The potentials have no explicit long-range electrostatics. PET-MAD's energies favour large dipoles more than r²SCAN's do, so it probably exaggerates differences between layers. The slab's free faces can set its gap. The melt's height is fixed by an assumed volume for each oxide, which the added thickness mostly repeats.", "note": "This is one small glass. Its step scatters from glass to glass by 0.6 to 1.2 V, depending on the layer, so only the mean of many is a prediction. A state's shares are as the DFT code divides it among the atoms, and another division would give other shares.", "zero_of_the_shifts": "The blank only adds HfO₂ to HfO₂, which should shift nothing, yet its vacuum step lies 0.26 ± 0.05 V from that of the stack with no layer, for an unknown cause. So the zero of these shifts is unsure by about that much, and those from the blank were mostly more negative than the measured ones.", "threshold_shift_of_all_cells_V": {"mean": -0.715, "standard_error": 0.075, "cells": 126, "mean_from_the_stack_with_no_layer": -0.449}, "r2SCAN": {"vacuum_step_hafnia_less_silica_eV": -1.301, "slab_gap_eV": 4.283, "highest_filled_state_shares": {"Si": 0.01, "O": 0.94, "Hf": 0.04, "Li": 0.02, "Ga": 0.0}, "lowest_empty_state_shares": {"Si": 0.01, "O": 0.39, "Hf": 0.59, "Li": 0.01, "Ga": 0.0}, "threshold_shift_V": -1.004, "largest_force_left_eV_per_angstrom": 0.069, "dopants": {"Ga": {"effective_coordination_number": 3.68, "oxygen_bond_angstrom": 1.857, "share_of_its_oxygens_on_Si": 0.57, "share_of_its_oxygens_on_Hf": 0.29}, "Li": {"effective_coordination_number": 3.18, "oxygen_bond_angstrom": 1.947, "share_of_its_oxygens_on_Si": 0.53, "share_of_its_oxygens_on_Hf": 0.53}}, "Si_O_Si_bridges": 40, "oxygens_on_one_Si": 17, "O_O_bonds": 0}, "structure_from_the_learned_potentials": {"cell_angstrom": [10.5, 10.5, 28.0], "elements": "Si O Si Si Si O O Si O O Si O O O O O Si O Si O O O O Si O Si Si O O O O Si O O O Si Si Si O O O Si Si Si Si O Si O O O O O O Si O O Si O O O O O O O O O Si O O Si O O Hf Hf O O O O Hf O Hf O O O O O O O Hf O O O O Hf Hf O O O Hf Hf O O Hf Hf O O O Hf O O O O O O O Hf Hf O Hf O O O O O O O O Hf O Hf O Hf Hf O O Hf O Hf O Hf O Hf Hf O Li Ga O O Li O Ga Li Li O Li O O Li", "tags": "00010100000110000111010101100011010000111011011010101100001101001110101121222121112211121121222212212221221122112221221111221112121121122122111111111111111111", "positions_angstrom": [[4.517, 4.554, 6.256], [3.075, 4.313, 6.949], [4.161, 9.939, 6.273], [6.972, 9.363, 17.971], [8.043, 7.101, 6.338], [4.324, 0.922, 10.258], [4.951, 3.144, 5.599], [3.866, 0.668, 8.754], [1.1, 3.578, 8.616], [8.564, 9.489, 8.704], [5.426, 1.963, 6.616], [9.238, 10.246, 11.132], [3.775, 9.469, 12.518], [9.339, 2.092, 8.344], [1.422, 2.11, 6.508], [8.844, 5.83, 5.742], [1.598, 0.598, 7.089], [6.774, 10.277, 12.636], [4.473, 2.427, 10.916], [7.933, 8.276, 11.098], [9.036, 8.365, 6.4], [4.528, 5.238, 11.755], [6.899, 2.22, 7.182], [0.767, 6.893, 11.191], [2.257, 0.732, 8.568], [5.911, 4.903, 10.885], [9.125, 8.916, 10.134], [7.51, 6.721, 7.836], [4.508, 1.939, 7.97], [8.569, 0.456, 6.447], [1.41, 7.846, 12.324], [10.16, 10.068, 14.166], [5.689, 4.797, 7.363], [5.758, 3.33, 10.454], [2.621, 10.382, 6.054], [6.006, 6.187, 8.135], [9.541, 4.578, 6.458], [8.461, 1.982, 6.963], [7.416, 5.069, 11.502], [5.795, 5.982, 9.693], [10.484, 9.164, 15.51], [9.264, 9.726, 7.237], [2.932, 4.774, 11.446], [0.288, 7.627, 15.941], [1.624, 3.633, 7.063], [3.168, 3.371, 10.623], [8.102, 9.555, 12.168], [5.227, 0.574, 5.801], [5.607, 8.469, 17.404], [0.638, 4.596, 6.198], [9.002, 3.836, 13.14], [5.017, 7.252, 7.414], [3.557, 4.018, 15.272], [5.905, 1.531, 15.827], [9.304, 4.631, 8.091], [4.519, 5.859, 5.265], [5.155, 7.275, 5.788], [0.322, 10.137, 7.282], [10.457, 7.916, 10.115], [3.295, 6.507, 14.246], [6.736, 7.377, 5.404], [9.994, 5.979, 11.822], [4.384, 8.617, 5.366], [4.37, 9.854, 7.912], [1.083, 10.374, 13.54], [9.617, 3.716, 10.521], [8.994, 4.623, 11.742], [8.979, 3.137, 5.941], [9.5, 7.178, 16.789], [10.008, 3.449, 8.976], [4.606, 1.983, 12.448], [1.958, 5.872, 10.655], [3.652, 2.917, 21.215], [1.797, 6.481, 18.604], [8.895, 1.506, 20.73], [3.654, 1.545, 22.689], [1.905, 4.035, 20.913], [3.752, 2.679, 19.093], [0.153, 2.921, 21.21], [5.414, 5.277, 16.888], [5.356, 1.314, 18.696], [3.511, 7.862, 18.884], [5.401, 1.507, 20.729], [3.65, 6.805, 22.66], [8.757, 4.421, 16.578], [9.429, 2.017, 16.933], [7.149, 2.658, 18.866], [1.907, 9.292, 20.901], [5.401, 6.647, 18.524], [3.654, 5.423, 18.726], [7.153, 4.366, 22.734], [0.153, 7.809, 19.119], [3.649, 4.363, 22.735], [0.156, 8.175, 21.181], [5.401, 5.513, 22.299], [8.901, 4.032, 20.918], [1.899, 10.419, 17.012], [3.658, 9.601, 22.719], [8.905, 0.251, 22.307], [9.122, 2.804, 14.872], [5.4, 4.033, 20.923], [0.155, 4.366, 22.728], [7.155, 8.172, 21.185], [3.533, 3.927, 17.334], [0.152, 6.805, 22.653], [5.398, 6.76, 20.707], [1.957, 2.615, 17.242], [9.006, 6.607, 18.607], [5.41, 9.29, 20.904], [1.905, 6.765, 20.703], [4.908, 1.046, 14.701], [7.274, 7.97, 19.001], [7.15, 1.547, 22.691], [0.157, 9.603, 22.719], [0.154, 1.546, 22.68], [0.172, 3.708, 17.356], [3.657, 8.173, 21.183], [7.15, 6.806, 22.662], [7.002, 3.984, 17.314], [0.519, 6.62, 14.724], [3.401, 9.087, 15.215], [0.034, 5.277, 18.713], [8.897, 6.762, 20.704], [7.159, 9.602, 22.724], [7.2, 5.492, 18.66], [3.799, 0.098, 18.582], [0.16, 2.634, 19.108], [1.904, 5.513, 22.292], [1.828, 5.13, 16.933], [7.15, 2.919, 21.216], [0.426, 3.624, 15.214], [8.944, 0.99, 18.602], [8.902, 5.513, 22.294], [2.152, 4.387, 12.797], [0.149, 0.119, 18.957], [5.408, 0.251, 22.308], [1.908, 1.509, 20.728], [1.909, 5.048, 14.652], [8.905, 9.29, 20.902], [1.908, 0.251, 22.305], [5.176, 2.565, 16.961], [1.853, 1.153, 18.613], [3.35, 9.105, 17.161], [1.633, 7.736, 16.94], [9.922, 7.252, 13.331], [3.056, 8.184, 13.616], [9.327, 0.931, 14.37], [8.494, 9.731, 17.502], [1.846, 9.815, 11.991], [7.082, 2.603, 15.452], [5.021, 0.213, 12.985], [3.938, 2.687, 14.01], [10.461, 9.303, 17.707], [9.078, 9.031, 13.401], [2.129, 0.025, 15.093], [6.23, 0.355, 16.891], [6.902, 0.009, 19.181], [4.692, 5.583, 15.034]]}, "structure_after_r2SCAN": {"cell_angstrom": [10.5, 10.5, 28.0], "elements": "Si O Si Si Si O O Si O O Si O O O O O Si O Si O O O O Si O Si Si O O O O Si O O O Si Si Si O O O Si Si Si Si O Si O O O O O O Si O O Si O O O O O O O O O Si O O Si O O Hf Hf O O O O Hf O Hf O O O O O O O Hf O O O O Hf Hf O O O Hf Hf O O Hf Hf O O O Hf O O O O O O O Hf Hf O Hf O O O O O O O O Hf O Hf O Hf Hf O O Hf O Hf O Hf O Hf Hf O Li Ga O O Li O Ga Li Li O Li O O Li", "tags": "00010100000110000111010101100011010000111011011010101100001101001110101121222121112211121121222212212221221122112221221111221112121121122122111111111111111111", "positions_angstrom": [[4.517, 4.554, 6.256], [3.075, 4.313, 6.949], [4.161, 9.939, 6.273], [6.906, 9.477, 18.1], [8.043, 7.101, 6.338], [4.28, 0.946, 10.268], [4.951, 3.144, 5.599], [3.866, 0.668, 8.754], [1.1, 3.578, 8.616], [8.564, 9.489, 8.704], [5.426, 1.963, 6.616], [9.184, 10.293, 11.137], [3.742, 9.507, 12.642], [9.339, 2.092, 8.344], [1.422, 2.11, 6.508], [8.844, 5.83, 5.742], [1.598, 0.598, 7.089], [6.73, 10.328, 12.66], [4.402, 2.436, 10.962], [7.896, 8.319, 11.128], [9.036, 8.365, 6.4], [4.504, 5.27, 11.776], [6.899, 2.22, 7.182], [0.73, 6.923, 11.259], [2.257, 0.732, 8.568], [5.88, 4.904, 10.905], [9.095, 8.944, 10.163], [7.51, 6.721, 7.836], [4.508, 1.939, 7.97], [8.569, 0.456, 6.447], [1.352, 7.873, 12.408], [10.1, 10.138, 14.238], [5.689, 4.797, 7.363], [5.695, 3.328, 10.498], [2.621, 10.382, 6.054], [6.006, 6.187, 8.135], [9.541, 4.578, 6.458], [8.461, 1.982, 6.963], [7.392, 5.056, 11.509], [5.782, 5.965, 9.69], [10.406, 9.236, 15.584], [9.264, 9.726, 7.237], [2.902, 4.81, 11.516], [0.221, 7.715, 16.051], [1.624, 3.633, 7.063], [3.105, 3.399, 10.694], [8.061, 9.609, 12.186], [5.227, 0.574, 5.801], [5.536, 8.585, 17.537], [0.638, 4.596, 6.198], [8.968, 3.844, 13.173], [5.017, 7.252, 7.414], [3.5, 4.091, 15.387], [5.857, 1.636, 15.941], [9.304, 4.631, 8.091], [4.519, 5.859, 5.265], [5.155, 7.275, 5.788], [0.322, 10.137, 7.282], [10.422, 7.94, 10.173], [3.251, 6.583, 14.37], [6.736, 7.377, 5.404], [9.958, 5.993, 11.879], [4.384, 8.617, 5.366], [4.37, 9.854, 7.912], [1.034, 10.428, 13.625], [9.609, 3.737, 10.526], [8.974, 4.626, 11.766], [8.979, 3.137, 5.941], [9.437, 7.275, 16.91], [10.008, 3.449, 8.976], [4.516, 1.996, 12.498], [1.926, 5.905, 10.729], [3.578, 3.027, 21.34], [1.726, 6.588, 18.727], [8.821, 1.616, 20.855], [3.58, 1.655, 22.815], [1.831, 4.145, 21.038], [3.696, 2.804, 19.212], [0.079, 3.031, 21.336], [5.347, 5.386, 17.013], [5.288, 1.424, 18.817], [3.429, 7.98, 19.006], [5.327, 1.617, 20.854], [3.576, 6.915, 22.786], [8.689, 4.529, 16.674], [9.355, 2.129, 17.047], [7.078, 2.774, 18.987], [1.833, 9.402, 21.026], [5.333, 6.757, 18.641], [3.592, 5.542, 18.85], [7.079, 4.476, 22.859], [0.081, 7.919, 19.242], [3.575, 4.473, 22.861], [0.082, 8.285, 21.307], [5.327, 5.623, 22.424], [8.827, 4.142, 21.044], [1.806, 10.528, 17.136], [3.584, 9.711, 22.845], [8.831, 0.361, 22.432], [9.069, 2.885, 14.963], [5.326, 4.143, 21.048], [0.081, 4.476, 22.853], [7.081, 8.282, 21.311], [3.466, 4.037, 17.46], [0.078, 6.915, 22.778], [5.324, 6.87, 20.832], [1.887, 2.725, 17.366], [8.941, 6.721, 18.737], [5.336, 9.4, 21.029], [1.831, 6.875, 20.828], [4.896, 1.134, 14.786], [7.206, 8.085, 19.124], [7.076, 1.657, 22.816], [0.083, 9.713, 22.845], [0.08, 1.656, 22.806], [0.1, 3.821, 17.467], [3.583, 8.283, 21.308], [7.076, 6.916, 22.787], [6.945, 4.096, 17.434], [0.474, 6.696, 14.846], [3.306, 9.182, 15.342], [-0.04, 5.388, 18.828], [8.823, 6.872, 20.829], [7.085, 9.712, 22.85], [7.134, 5.6, 18.779], [3.723, 0.222, 18.692], [0.077, 2.745, 19.221], [1.83, 5.623, 22.417], [1.769, 5.234, 17.051], [7.076, 3.029, 21.342], [0.359, 3.721, 15.32], [8.876, 1.111, 18.727], [8.828, 5.623, 22.419], [2.155, 4.453, 12.895], [0.073, 0.232, 19.09], [5.334, 0.361, 22.433], [1.834, 1.619, 20.853], [1.866, 5.117, 14.752], [8.831, 9.4, 21.027], [1.834, 0.361, 22.43], [5.109, 2.662, 17.06], [1.774, 1.266, 18.735], [3.257, 9.22, 17.29], [1.552, 7.841, 17.063], [9.914, 7.313, 13.405], [2.998, 8.256, 13.756], [9.285, 1.012, 14.469], [8.426, 9.849, 17.63], [1.832, 9.853, 12.094], [7.029, 2.708, 15.559], [4.985, 0.265, 13.083], [3.89, 2.765, 14.086], [10.365, 9.405, 17.851], [9.032, 9.116, 13.436], [2.025, 0.114, 15.222], [6.174, 0.47, 17.02], [6.821, 0.117, 19.313], [4.648, 5.649, 15.16]]}, "run_times": ["melt and quench of 2 cells with the learned potential PET-MAD, 64 runs (158 atoms): 2,067 to 6,569 s each on 4 vCPUs (AMD EPYC, Intel Xeon).", "r²SCAN relaxation, 126 runs (158 atoms): 96 to 869 s each on 16 vCPUs (AMD EPYC, Intel Xeon).", "HSE06 single point, 4 runs (158 atoms): 362 to 880 s each on 16 vCPUs (AMD EPYC, Intel Xeon)."]}